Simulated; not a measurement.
{"formula": "Al4GeO8", "space_group": "C2/m", "property": "point defect", "of": {"defect": "Cr on Al's site", "site": ["Al", "4i", 0.4622, 0, 0.2856]}, "method": {"name": "r²SCAN supercell at one k-point, searched from several starting structures in PBEsol, relaxed in VASP, given its energies by single points in our DFT code, corrected for its size, and set against HSE06's band edges", "program": "VASP 6.6.1 for the supercells' structures, with our DFT code for their energies, our DFT code for the band edges and the permittivity, and pydefect 0.10.1 for the correction", "known_error": "Twenty-nine levels of Ti to Cu, nearly all in tetrahedral semiconductors, were 0.2 eV from measured ones on average, but both in gaps of over 3.5 eV were 0.8 too high; formation energies were 0.5 eV off for Schottky and Frenkel pairs, nearly all in halides, and a like calculation of neutral oxygen vacancies was 0.8 eV off. All those tests but the oxygen vacancies' had VASP's energies for the supercells, and not our DFT code's. The cells weren't relaxed again in our DFT code, which would usually change the energies only slightly. A capture's relaxation and emission peak are more sensitive to that."}, "notes": ["The remaining notes are on the crystal's structure and ground state.", "The gap in r²SCAN is typically 20 to 30% too narrow, by our tests."], "caution": "Some of these results are doubtful; see the notes after them.", "values": {"host_band_gap_eV": 5.95, "stable_charges": [3, 2, 1, 0, -1], "transition_levels": [{"charges": "+3/+2", "above_valence_band_eV": 0.13, "below_conduction_band_eV": 5.82}, {"charges": "+2/+1", "above_valence_band_eV": 0.82, "below_conduction_band_eV": 5.12}, {"charges": "+1/0", "above_valence_band_eV": 2.85, "below_conduction_band_eV": 3.1}, {"charges": "0/-1", "above_valence_band_eV": 4.61, "below_conduction_band_eV": 1.34}], "formation_energy_with_fermi_level_at_valence_band_top_eV": {"+3": -1.9, "+2": -1.77, "+1": -0.94, "0": 1.9, "-1": 6.51, "-2": 12.84}, "formation_energy_with_fermi_level_in_mid_gap_eV": 1.9, "growth_for_these_energies": {"favours_the_defect": "most", "chemical_potentials_from_elements_at_0_K_eV": {"Cr": -1.92, "Al": -4.11}, "in_equilibrium_with": ["the phases into which the crystal would decompose, in its place", "solid Al₂O₃ from the Materials Project", "solid Cr₂O₃ from the Materials Project"]}, "unpaired_electrons": {"+3": 0, "+2": 1, "+1": 2, "0": 3, "-1": 4}, "capture_of_a_carrier": {"charge_before": 1, "captures": "electron", "zero_phonon_line_eV": 3.1, "relaxation_energy_eV": 1.41, "mean_phonon_energy_meV": 88, "huang_rhys_factor": null, "classical_barrier_to_nonradiative_capture_eV": null, "emission_peak_if_radiative_eV": 1.69, "emission_width_at_300_K_eV": 0.86}}, "structure": {"cell": {"a": 11.731, "b": 2.911, "c": 9.144, "beta": 124.61}, "sites": [["Al", "4i", 0.2396, 0, 0.6357], ["Al", "4i", 0.4622, 0, 0.2856], ["Ge", "2a", 0, 0, 0], ["O", "4i", 0.1072, 0, 0.69], ["O", "4i", 0.1651, 0, 0.2205], ["O", "4i", 0.3557, 0, 0.5403], ["O", "4i", 0.4386, 0, 0.0773]], "relaxed_in": "r²SCAN", "starting_structure": "a calculated one, made by putting other elements into a structure from the Materials Project or the Crystallography Open Database and relaxing it with the learned potential PET-OMat"}, "ground_state": {"method": "r²SCAN", "program": "our DFT code", "energy_above_hull_meV_per_atom": 16, "magnetic_order": "none"}, "notes_on_the_results": {"notes": ["Charges from +3 to −3 were calculated, in a supercell of 104 atoms whose images lie 10.8 Å apart. There, at one mean-value k-point, away from Γ, VASP relaxed 44 defect structures with PBEsol, and then, with r²SCAN, the best at each charge that the defect held. A relaxation stops, often at its first step in the second functional, once it is predicted to gain under 4 meV more in the first or 8 meV in the second, and that gain is counted. One that runs out of steps may have up to 50 meV left. The size correction (after Kumagai and Oba) uses a static permittivity of 7.5 to 9.0 by axis. Of two sites it is on the one that is lowest at a charge of +3, by 0.38 eV in PBEsol. Its other charges were started only there, and on another site its levels may differ.", "Aligned by the mean electrostatic potential, HSE06's valence-band top lies 0.92 eV below r²SCAN's, and its conduction-band bottom 0.23 eV above r²SCAN's, whose gap is 4.79 eV with the supercell's settings. Unless it is said below, a deep level stays put while those edges move, so its depth changes by that edge's shift.", "The formation energies and levels are from single points in our DFT code with r²SCAN, at the same k-point, on the structures that VASP relaxed: the perfect cell's and the defect's at charges of +3, +2, +1, 0, −1, −2 and −3. The elements' energies are our DFT code's too, as the chemical potentials are. The structures, the spins, the orbitals that decide which states count and the relaxation that follows a capture are VASP's. So are r²SCAN's own gap and band edges above, and the energy by which the perfect crystal traps a carrier, which therefore compares only roughly with the energies here.", "At a charge of +3, it has 4 O at 1.62 to 1.68 Å, where Al had 4 O at 1.74 to 1.80 Å. At a charge of +2, with one unpaired electron and 92% of the atoms' spin on one Cr, it has 4 O at 1.68 to 1.73 Å, where Al had 4 O at 1.74 to 1.80 Å. At a charge of +1, with two unpaired electrons and 95% of the atoms' spin on one Cr, it has 4 O at 1.75 to 1.79 Å, where Al had 4 O at 1.74 to 1.80 Å. At a charge of 0, with three unpaired electrons and 95% of the atoms' spin on one Cr, it has 4 O at 1.85 to 1.90 Å, where Al had 4 O at 1.74 to 1.80 Å. At a charge of −1, with four unpaired electrons and 95% of the atoms' spin on one Cr, it has 4 O at 1.91 to 2.00 Å, where Al had 4 O at 1.74 to 1.80 Å.", "These energies put the crystal 16 meV per atom above its competing phases of other formulas, which is within the functional's error, so it is taken as level with them, which narrows the chemical potentials' range or fixes them.", "At a charge of +1 the defect can capture an electron from the conduction-band bottom, which frees 3.10 eV. The atoms then move, by 2.4 amu^½ Å in mass-weighted distance, and give 1.41 eV to phonons, so the emission peaks at 1.69 eV. Of that relaxation, 0.40 eV is the correction for the cell's size, mostly for the ions' polarisation beyond it. The motion and its forces are only those within the cell. By the forces that set off that motion, the phonons' mean energy is 88 meV. That makes the band 0.83 eV wide at half its height in the cold, and 0.86 eV at 300 K. The classical barrier to capture and the Huang–Rhys factor are too sensitive to the small forces that were left on the initial structure to be given. Any error in HSE06's gap passes into these energies. Stiff modes rule the phonons' mean energy, so a Huang–Rhys factor made from it would be a lower bound. This isn't the light of a transition within Cr's own d or f shells, which wasn't calculated. The electron is taken from its band's edge, though by this method it first traps itself in this crystal, by perhaps 0.29 eV, which would lower the zero-phonon line by as much. In our tests in GaN, this method's emission peaks were 0.15 to 0.9 eV too low.", "At a charge of +1 at least one starting structure didn't settle, or rearranged the whole cell, and is left out. Where Cr has a partly filled d or f shell, its levels are less sure, since r²SCAN misplaces such a shell. That near the valence-band top, and at so high a charge, (+3/+2) may not lie in the gap at all, given the error of the correction for the cell's size.", "With the Fermi level at the valence-band top, the formation energy is 20.24 eV at a charge of −3. By these runs that charge is never stable, and in a larger cell the defect may not keep it.", "O₂ is taken as no richer than at 1000 K and 1 bar, and all else is at 0 K. With the Fermi level less than 0.94 eV above the valence-band top its energy is below zero, so it would form until it had pushed the Fermi level back.", "The size correction reaches 2.1 eV, so the energy at a charge of +3 is less sure. The level (+3/+2) lies inside r²SCAN's own valence band, and would leave the gap if it moved with that edge to HSE06's. The level (+2/+1) lies inside r²SCAN's own valence band, and would leave the gap if it moved with that edge to HSE06's. By this method, the last hole at a charge of +3 and +2 is bound hardly more deeply, if at all, than one that traps itself in the perfect crystal, which gains 0.87 eV with its self-interaction avoided. So it may belong or pass to the host, and those charges may not be stable. Only the nearest neighbours are listed, so longer bonds may be left out. HSE06 often makes so wide a gap too narrow, by a few tenths of an eV or, in the widest, by over 2 eV, so levels may lie further from one edge or both than is given, and one just inside the true gap may be missed. The edges' error also passes into the formation energies of charged states, and of those with a shallow or localised carrier."]}, "run_times": {"this_property": ["Our DFT code, r²SCAN single point, 9 runs: from 5 s (13 atoms, 80 k-points) to 77 s (104 atoms, 1 k-point) on 4 vCPUs (Intel Xeon), summing to 7.8 min.", "Our DFT code, HSE06 single point with band energies (13 atoms, 48 k-points, bands at 1 k-point): 23 s on 16 vCPUs (Intel Xeon).", "Our DFT code, r²SCAN single point with band energies (13 atoms, 144 k-points, bands at 4 k-points): 9 s on 4 vCPUs (Intel Xeon Platinum 8488C).", "Our DFT code, r²SCAN DFPT Γ-point phonons, permittivity and Born charges with their ground state (13 atoms, 80 k-points, further k-points of its own for the field's response): 13 s on 16 vCPUs (AMD EPYC).", "pydefect, finite-size charge corrections, 42 runs: 1 to 3 s each on 4 vCPUs, summing to 89 s.", "Its runs, timed or not, include those on the perfect crystal, and any on an element, but not those behind its hull of competing phases."]}}